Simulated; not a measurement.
{"formula": "BaSrBiO4", "space_group": "I4mm", "property": "orbital make-up of the electronic states", "method": {"name": "r²SCAN, with Löwdin's projections of the states", "program": "our DFT code", "known_error": "In our tests on 61 crystals, our DFT code and VASP agreed within 0.05 eV on a centre and 1 point on a share nine times in ten, but another choice of orbitals often changes a share by 10 to 60% of itself, and typically moves a centre by 0.1 eV, or by 0.3 for an early metal's d and 0.7 for a metal's p."}, "notes": ["Our DFT code projects the states on free atoms' orbitals, made orthogonal by Löwdin's method, and our own script averages over energy, so counts and shares are approximate.", "A shell's centre is the mean energy of the middle 80% of its filled states, over all its element's atoms, and its marks are the means around their 10% and 90% points. Its count includes its share of the bonds, so a formally empty shell has one too.", "What a shell has below the lowest energy that is counted, as in the 2s bands of N, O and F, is left out, so its count can be short.", "Energies are from the Fermi level, and states are counted down to −12 eV, or −17 for Ba 5p and Bi 6s. A shell may have gaps between its marks, so its centre is a mean and needn't be a level. Weight in a distant band can pull a mark far out, and the centre too.", "Densities of states are of both spins, and are converged to about 5%, except beside narrow peaks and in dips. Those at the Fermi level are averaged over about 0.1 eV, so beside a steep edge they take in its tail.", "The rest of the states lies in shells that aren't named, such as most elements' outer s, or in no orbital, as between the atoms. Most metals' empty p shells aren't projected on, so their neighbours' counts and shares take in part of that weight.", "The empty d shells of Ba and Sr are projected on for the shares, and not for the counts.", "The d shells of Ba and Sr are wide enough to take in part of the neighbours' states, so their weight at the Fermi level can be too high.", "These states are calculated without spin–orbit coupling, which would split Ba 5p and Bi 6p."], "caution": "The crystal's structure or ground state is in some doubt; see the notes after the results.", "values": {"filled_shells": {"Ba 5p": {"electrons_per_atom": 5.9, "centre_eV": -12.76, "lower_mark_eV": -12.9, "upper_mark_eV": -12.1}, "Bi 6s": {"electrons_per_atom": 1.3, "centre_eV": -9.18, "lower_mark_eV": -12.0, "upper_mark_eV": -0.9}, "Bi 6p": {"electrons_per_atom": 1.2, "centre_eV": -5.41, "lower_mark_eV": -7.5, "upper_mark_eV": -3.5}, "O 2p": {"electrons_per_atom": 5.1, "centre_eV": -3.43, "lower_mark_eV": -5.7, "upper_mark_eV": -2.3}}, "states_at_the_fermi_level_per_eV_per_atom": 0.1, "mean_states_per_eV_per_atom_in_ranges_from_the_fermi_level": {"−1.5 to 0 eV": 0.095, "−0.3 to 0 eV": 0.1, "0 to 0.3 eV": 0.11, "0 to 1.5 eV": 0.089}, "shares_at_the_fermi_level_percent": {"O 2p": 58, "Bi 6s": 26, "Bi 6p": 6, "Ba 5d": 2, "Sr 4d": 2, "the rest": 7}, "states_at_the_fermi_level_per_eV_per_atom_of_its_element": {"Ba 5d": 0.013, "Sr 4d": 0.013, "Bi 6s": 0.19, "Bi 6p": 0.041, "O 2p": 0.11}}, "structure": {"cell": {"a": 4.323, "c": 13.208}, "sites": [["Ba", "2a", 0, 0, 0], ["Sr", "2a", 0, 0, 0.2936], ["Bi", "2a", 0, 0, 0.6501], ["O", "2a", 0, 0, 0.4761], ["O", "2a", 0, 0, 0.8153], ["O", "4b", 0, 0.5, 0.1552]], "relaxed_in": "r²SCAN", "starting_structure": "a calculated one from the Alexandria database"}, "ground_state": {"method": "r²SCAN", "program": "our DFT code", "energy_above_hull_meV_per_atom": 88, "magnetic_order": "none"}, "notes_on_the_results": {"notes": ["Within 1.5 eV of the Fermi level the density of states, per eV and atom and averaged over about 0.1 eV, is highest (0.17) at +0.40 eV. It stays above half of that from −1.23 to +0.72 eV. Within 1.5 eV of the Fermi level it is lowest (0.011) at the lower end of that range.", "The remaining notes are on the crystal's structure and ground state.", "By the formula's charges, its Bi has a partly filled s shell, so in the real crystal those ions may split into two valences and open a gap. In our tests BaBiO₃, SrBiO₃ and BiO₂ were metals with one Bi site, but had gaps in lower forms with two."]}, "run_times": {"this_property": ["Our DFT code, r²SCAN single point with density of states, 2 runs (7 atoms, 9×9×9 k-mesh, 16×16×16 k-mesh for the density of states): 21 to 27 s each on 16 vCPUs (AMD EPYC).", "Of these, the runs added for the analysis of the shells (methods run: r²SCAN) used 5.6 vCPU-minutes.", "Of these, the runs added for the analysis of the Fermi level (methods run: r²SCAN) used 7.2 vCPU-minutes.", "A calculation may also rest on runs that weren't added for it."]}}